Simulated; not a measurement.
{"formula": "La6AgSn", "space_group": "I4/mmm", "property": "Bader charges", "method": {"name": "r²SCAN, with Bader's analysis of the density", "program": "our DFT code", "known_error": "In our tests on over 100 crystals, our DFT code's and VASP's mean charges of an element differed by 0.01 e in the median, and by about 0.3 e at most, in perchlorates, where our DFT code's match a calculation with all the electrons."}, "notes": ["Sites are numbered by element in the order of the structure's list, and are given only where an element's atoms differ by 0.05 e or more.", "A Bader charge is not an oxidation state: in a salt it's usually smaller, and in an alloy it also counts how the atoms share the space.", "Our own script averages the atoms' charges, and gives any maximum of the density on a bond between two like atoms of a non-metal or metalloid to those atoms.", "Electrons between the atoms, as in an electride, count as an atom's unless the density has a maximum there.", "The values leave out spin–orbit coupling."], "values": {"mean_charges_e": {"La": 0.46, "Ag": -1.17, "Sn": -1.6}, "charges_of_unlike_sites_e": {"La1": 0.06, "La2": 0.66}, "mean_basin_volumes_Å3": {"La": 32.1, "Ag": 32.2, "Sn": 36.0}}, "structure": {"cell": {"a": 5.7, "c": 16.062}, "sites": [["La", "4e", 0, 0, 0.275], ["La", "8g", 0, 0.5, 0.11], ["Ag", "2a", 0, 0, 0], ["Sn", "2b", 0, 0, 0.5]], "relaxed_in": "r²SCAN", "starting_structure": "a calculated one from the Alexandria database"}, "ground_state": {"method": "r²SCAN", "program": "our DFT code", "energy_above_hull_meV_per_atom": 60, "magnetic_order": "none"}, "run_times": {"this_property": ["Our DFT code, r²SCAN single point with Bader charges (8 atoms, 392 k-points): 31 s on 4 vCPUs (Intel Xeon)."]}}